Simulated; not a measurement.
{"compound": "W(C9H14Si)(CO)3", "formula": "C12H14O3SiW", "g_per_mol": 418.2, "ligands_with_charges_guessed_from_their_bond_lengths": {"C9H14Si": "C[Si](C)(C)c1ccccc1, bound by 6 C in the start", "CO": "[C-]#[O+], bound by 1 C in the start"}, "crystal": "This packing is hypothetical. The start is the measured structure of Mo(C9H14Si)(CO)3 (at 293 K, Alyea et al., 1994, doi:10.1107/S0108270194000831; COD 2009578), with its Mo replaced by W. A real crystal of the compound, if there is one, may pack or join in another way, which would probably make it less volatile. As it's used here, it's in P-1 and is made of molecules, with 2 C12H14O3SiW in a primitive cell.", "method": "Plane-wave PAW DFT in VASP 6.6.1, at 520 eV, without spin–orbit coupling. rev-vdW-DF2 relaxed the crystal, with its cell and in its starting symmetry unless a mode at Γ proved clearly unstable, and the free molecule. r²SCAN-D4, r²SCAN+rVV10 and, in all but the dearest crystals, PBE0-D4 are single points on those structures. The compound is taken to stay this crystal and to evaporate whole: melting, other crystal forms, the loss of a ligand and decomposition weren't calculated, so a value doesn't show that it can be sublimed. Each molecule is in a cube that keeps it over 9 Å from its images, with a dipole correction. The crystal's k-mesh is 3×3×1 for its energies, in a primitive cell of 6.4×6.8×16.3 Å. PBE0's exact exchange is cut off at 7 Å in both phases. No larger or smaller molecule was tried in the vapour. Its vibrations weren't calculated, so it has no vapour pressure, and the crystal's stability is untested.", "known_errors": ["In a check against measurements, rev-vdW-DF2 met our marks for enthalpies and temperatures, but missed our mark for changes between like compounds. They're mostly halides, carbonyls, cyclopentadienyls and β-diketonates, with no amide or alkoxide. Some vibrations, single points and gases' shapes were redone after its first scores.", "On 69 measured crystals the enthalpy's mean error was 13% in rev-vdW-DF2, 13% in r²SCAN-D4, 19% in r²SCAN+rVV10 and 11% in PBE0-D4, with biases of +8%, +3%, +17% and +3%. Part of that is the measurements', as two of one compound differ by 13% on average, in the 39 that have several. In rev-vdW-DF2 the change between 92 like pairs was off by 14 kJ/mol (81% of its mean size), with the right sign in 40 of the 53 changes of 10 kJ/mol or more.", "On 29, the kelvins at which a measured pressure is reached were off by 8%, 12%, 8% and 12%, in that order of methods, and the pressures by a mean 1.0, 1.6, 1.0 and 1.7 powers of ten. For the 16 metal-organics, hypothetical packings included, log10 of the calculated pressure over the measured one averaged +1.2, +1.9, +0.1 and +2.4, and 9 M(acac)3's entropies of sublimation were 12 to 20% too high, which r²SCAN+rVV10's high enthalpies offset.", "Hypothetical packings were off by 24% in 25 enthalpies and 15% in 6 temperatures, in rev-vdW-DF2. The worst temperature, ZrBr4's, was off by -44%.", "A second DFT program, our DFT code, repeated 44 early crystals' static energies on the same structures. It differed by a mean 1.5% in r²SCAN+rVV10, but was always lower in rev-vdW-DF2: by 4 to 7% for compounds with carbon, and by up to 18% for halides.", "In small crystals, 680 eV (six tested) or finer grids (five) moved the static energies by 0.6% at most. Another 3 Å on the least vacuum and the mesh's least repeat (eleven) moved them by up to 0.3%, or 2% in SbI3. A larger cell for the vibrations moved six crystals' entropies by up to 1.6%, and their lowest optical modes by up to 7%, but in 39 whose first cell had forces of over 0.04 eV/Å it moved the entropy by up to 6%, and in 17 of those a low mode by 10 to 58%. ", "For a random 30 early molecules of over 35 atoms, a longer search of the gas's shapes, from another seed, gained at most 0.6 kJ/mol (0.3% of the static energy). "], "spin": {"net_unpaired_electrons": "0", "about": "No other spin of the crystal's own molecule was calculated."}, "sublimation": [{"change": "W(C9H14Si)(CO)3, crystal → W(C9H14Si)(CO)3, gas", "static_energy_kJ_per_mol": {"rev-vdW-DF2": 120.0, "r²SCAN-D4": 113.9, "r²SCAN+rVV10": 127.2, "PBE0-D4": 115.2, "range": "13.3 kJ/mol, 11% of their mean size"}, "enthalpy_at_298_K_kJ_per_mol_guessed_as_2RT_less": {"rev-vdW-DF2": 115.0, "r²SCAN-D4": 108.9, "r²SCAN+rVV10": 122.3, "PBE0-D4": 110.2, "range": "13.4 kJ/mol, 12% of their mean size"}}], "parts_of_the_first_static_energy_kJ_per_mol": {"parting_the_rigid_molecules_in_rev-vdW-DF2": 127.2, "their_relaxing_in_the_gas_in_rev-vdW-DF2": -7.3, "the_D4_term_of_r²SCAN-D4": 62.0, "the_D4_term_of_PBE0-D4": 106.0}, "in_rev-vdW-DF2": {"mean_bonds_Å": {"relaxed_crystal": {"W–C": 2.243}, "gas": {"W–C": 2.227}}, "crystal": {"density_g_per_cm3": 2.068, "short_contacts_between_molecules_Å": {"O···H": 2.43, "C···H": 2.78, "H···H": 2.22, "W···O": 4.3}, "space_group": "P-1", "hall_symbol": "-P 1", "cell_Å_and_degrees": [6.383, 6.768, 16.32, 84.545, 79.355, 76.098], "fractional_sites": "W 0.2528 0.4607 0.1678; Si 0.2687 0.6991 0.3698; O 0.9606 0.2516 0.3091; O 0.6223 0.0621 0.1748; O 0.0418 0.2693 0.0447; C 0.0698 0.3306 0.2558; C 0.4784 0.2076 0.1715; C 0.1231 0.3395 0.0908; C 0.4402 0.4458 0.3996; C 0.3711 0.9150 0.3999; C 0.9737 0.7264 0.4182; C 0.3314 0.7352 0.0726; C 0.5170 0.6555 0.1109; C 0.1236 0.8085 0.1230; C 0.4953 0.6451 0.1999; C 0.1046 0.7995 0.2107; C 0.2907 0.7170 0.2516; H 0.4005 0.4115 0.4672; H 0.4098 0.3230 0.3670; H 0.6167 0.4407 0.3842; H 0.3916 0.8961 0.4661; H 0.5296 0.9264 0.3617; H 0.2524 0.0598 0.3913; H 0.9593 0.7154 0.4869; H 0.8748 0.8768 0.4010; H 0.9023 0.6072 0.4004; H 0.3458 0.7402 0.0048; H 0.6765 0.5985 0.0732; H 0.9797 0.8699 0.0936; H 0.6411 0.5780 0.2280; H 0.9438 0.8563 0.2477"}, "gas": {"W(C9H14Si)(CO)3": {"search": "The learned potential OrbMol-v2 relaxed 32 shaken starts, with any groups turned, and no other isomer tried. DFT relaxed the shape that it has in the crystal's start, and the potential's lowest. The first ended lower, by 3.8 kJ/mol. One ring was then turned halfway to its next atom and it was relaxed again, which lowered it by 0.6 kJ/mol.", "ligand_atoms_at_bonding_distance": "W has 9 C", "dipole_D": 6.44, "structure_Å": "W -0.614 0.385 0.152; Si 2.565 -1.610 -0.619; O -1.548 -0.276 -2.778; O 0.999 2.827 -0.997; O -3.124 2.258 0.461; C -1.211 0.002 -1.689; C 0.370 1.929 -0.582; C -2.184 1.573 0.318; C 3.660 -0.097 -0.803; C 3.527 -3.017 0.178; C 1.884 -2.154 -2.281; C -1.084 -0.521 2.264; C 0.148 0.179 2.390; C -1.214 -1.586 1.333; C 1.212 -0.128 1.500; C -0.132 -1.870 0.453; C 1.124 -1.185 0.534; H 4.491 -0.321 -1.492; H 3.106 0.761 -1.212; H 4.110 0.210 0.154; H 4.387 -3.309 -0.445; H 3.912 -2.727 1.169; H 2.893 -3.908 0.314; H 2.714 -2.425 -2.954; H 1.233 -3.038 -2.198; H 1.305 -1.351 -2.763; H -1.927 -0.252 2.900; H 0.251 0.985 3.116; H -2.153 -2.131 1.248; H 2.128 0.462 1.563; H -0.270 -2.646 -0.303"}}}, "run_times": ["r²SCAN single point on a molecule, to choose its spin, in VASP (31 atoms): 69 s on 16 vCPUs (AMD EPYC).", "rev-vdW-DF2 relaxation of a crystal and its cell in VASP (62 atoms): 1,478 s on 16 vCPUs (AMD EPYC).", "single points on a crystal, up to r²SCAN+rVV10, in VASP (62 atoms): 354 s on 16 vCPUs (AMD EPYC).", "single points on a crystal, up to PBE0, in VASP (62 atoms): 2,206 s on 16 vCPUs (Intel Xeon).", "rev-vdW-DF2 single point on a molecule in its crystal's shape, in VASP (31 atoms): 119 s on 16 vCPUs (Intel Xeon).", "a search of a molecule's shapes, with the learned potential OrbMol-v2 (31 atoms): 188 s on 8 vCPUs (AMD EPYC).", "rev-vdW-DF2 relaxation of a molecule in VASP, 3 runs (31 atoms): 1,385 to 3,077 s each on 16 vCPUs (AMD EPYC, Intel Xeon).", "single points on a molecule, up to r²SCAN+rVV10, in VASP (31 atoms): 208 s on 16 vCPUs (Intel Xeon).", "single points on a molecule, up to PBE0, in VASP (31 atoms): 327 s on 16 vCPUs (AMD EPYC)."]}